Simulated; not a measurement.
{"formula": "CaY2O2", "space_group": "I4/mmm", "property": "Bader charges", "method": {"name": "r²SCAN+rVV10, with Bader's analysis of the density", "program": "our DFT code", "known_error": "In our tests on over 100 crystals, our DFT code's and VASP's mean charges of an element differed by 0.01 e in the median, and by about 0.3 e at most, in perchlorates, where our DFT code's match a calculation with all the electrons."}, "notes": ["A Bader charge is not an oxidation state: in a salt it's usually smaller, and in an alloy it also counts how the atoms share the space.", "Our own script averages the atoms' charges, and gives any maximum of the density on a bond between two like atoms of a non-metal or metalloid to those atoms.", "Electrons between the atoms, as in an electride, count as an atom's unless the density has a maximum there."], "structure": {"cell": {"a": 3.898, "c": 17.145}, "sites": [["Ca", "2a", 0, 0, 0], ["Y", "4e", 0, 0, 0.3123], ["O", "4d", 0, 0.5, 0.25]], "relaxed_in": "r²SCAN+rVV10", "starting_structure": "a calculated one from the Alexandria database"}, "values": {"mean_charges_e": {"Ca": 0.88, "Y": 1.05, "O": -1.49}, "mean_basin_volumes_Å3": {"Ca": 29.1, "Y": 35.4, "O": 15.1}}, "ground_state": {"method": "r²SCAN+rVV10", "program": "our DFT code", "energy_above_hull_meV_per_atom": 85, "magnetic_order": "none"}, "run_times": {"this_property": ["Our DFT code, r²SCAN+rVV10 single point with Bader charges (5 atoms, 675 k-points): 12 s on 4 vCPUs (AMD EPYC)."]}}